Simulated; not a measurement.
{"formula": "ScVF6", "space_group": "Fm-3m", "property": "band gap and magnetic moments under pressure", "method": {"name": "r²SCAN+U (U = 1 eV on V), from cells of slightly less and more volume with the shape and atoms relaxed, at 0 K", "program": "dft", "known_error": "In our tests of r²SCAN on nine mostly stiff crystals without moments, the gap's dE/d ln V was on average 1.0 eV from the measured one and its dE/dP 7 meV per GPa, though a soft crystal's error per GPa can be many times that, and those tests say nothing of a magnet's slopes."}, "notes": ["The remaining notes are on the crystal's structure and ground state.", "In our tests on five chlorides and bromides, the gap in r²SCAN with a U was up to 1.5 eV too narrow. We have tested no fluoride, whose gap may be several eV too narrow.", "r²SCAN+U can choose the wrong magnetic order, or give one to a crystal that really has none."], "caution": "Some of these results are doubtful; see the notes after them.", "structure": {"cell": {"a": 7.9}, "sites": [["Sc", "4a", 0, 0, 0], ["V", "4b", 0.5, 0.5, 0.5], ["F", "24e", 0.2547, 0, 0]], "relaxed_in": "r²SCAN+U (U = 1 eV on V)", "starting_structure": "a calculated one, made by putting other elements into a structure from the Materials Project or the Crystallography Open Database and relaxing it with the learned potential PET-OMat"}, "values": {"gap_slope_with_pressure_meV_per_GPa": -10.6, "gap_slope_with_log_volume_eV": 1.12, "least_direct_gap_slope_with_log_volume_eV": 0.72, "log_moment_slope_with_log_volume": 0.07, "hydrostatic_bulk_modulus_GPa": 106}, "ground_state": {"method": "r²SCAN+U", "program": "dft", "energy_above_hull_meV_per_atom": 6, "band_gap_eV": 1.76, "magnetic_order": "antiferromagnetic"}, "notes_on_the_results": {"notes": ["With 2% less and more volume (steps of 0.02 in ln V), and the shape and atoms relaxed, in the same magnetic order, the pressure changes by +2.21 and −2.03 GPa, which is a bulk modulus of 106 GPa.", "The r²SCAN+U gap changes by −23 meV when squeezed and by +22 meV when stretched, so dE/d ln V is 1.12 eV and dE/dP is −10.6 meV per GPa.", "The least direct gap changes by −15 meV when squeezed and by +14 meV when stretched, so its dE/d ln V is 0.72 eV and its dE/dP is −6.8 meV per GPa.", "The integral of the spin density's size, which is 0.26 μB per atom, changes by −0.13% when squeezed and by +0.13% when stretched, so d ln m/d ln V is 0.07.", "Its elastic constants didn't settle whether the structure is mechanically stable, and these results are for it with its symmetry kept.", "A slope of under 1 eV in the volume is within the method's error, so even its sign is unsure."]}, "run_times": {"this_property": ["r²SCAN+U relaxation in a fixed cell, 7 runs (16 atoms, 160 k-points, spin-polarised): from 22 s (1 step) to 2.0 min (3 steps) on 16 vCPUs (AMD EPYC), summing to 7.6 min.", "r²SCAN+U single point with band energies, 3 runs (16 atoms, 160 k-points, spin-polarised): from 17 s (bands at 61 k-points) to 29 s (bands at 58 k-points) on 16 vCPUs (AMD EPYC), summing to 67 s.", "Together these used 2.3 vCPU-hours."]}}